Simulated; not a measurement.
{"formula": "Ca3PbTi4O12", "space_group": "Pm", "property": "relaxed structure and formation energy", "method": {"name": "r²SCAN", "program": "our DFT code", "known_error": "On oxides and halides in our tests, it missed measured formation enthalpies by 0.07 eV per atom and volumes by 1% on average. Its competing phases and elements may have used any of our builds. Put on one zero, their energies agreed within 0.13 meV per atom in nine of ten, but about one magnetic run in fifty ended in another state."}, "notes": ["A learned potential took the relaxation's first steps, and DFT finished it. No distortion of lower symmetry was looked for, except any that an order of spins or orbitals brings, so the crystal may be unstable against one.", "The values with spin–orbit coupling rest on a further run, with no atom moved. All the others leave it out. In our tests on six compounds, our DFT code and VASP differed by 0.01 eV per atom on average in the coupling's effect on the formation energy.", "The hull is built from a list of measured and predicted phases of these elements, in the same method. Most of those were relaxed by a learned potential and then loosely by DFT, which in a few left the potential's cell as it was.", "In our tests the cohesive energies of 22 transition metals missed by 0.4 eV per atom on average, and a compound carries its elements' errors in proportion.", "Without spin–orbit coupling, which lowers free atoms of Tl, Pb, Bi and Po, the cohesive energy is too high.", "A label such as Ca1 counts that element's sites, in the structure's order.", "The formation energy is relative to fcc Ca, fcc Pb, ω-Ti (lower in r²SCAN than its usual form) and O₂ molecules.", "Our list of phases has no other structure of this formula, so none was compared.", "The relaxed crystal is itself among the listed phases, one from the Materials Project.", "The gap in r²SCAN is typically 20 to 30% too narrow, by our tests."], "values": {"formation_energy_eV_per_atom": -3.203, "energy_above_hull_meV_per_atom": 19, "cohesive_energy_eV_per_atom": 6.3, "band_gap_eV": 2.18, "gap_is_direct": false, "least_direct_gap_eV": 2.2, "density_g_per_cm3": 5.13, "volume_Å3_per_atom": 11.51, "magnetic_order": "none", "formation_energy_with_spin_orbit_eV_per_atom": -3.186, "band_gap_with_spin_orbit_eV": 2.15, "least_direct_gap_with_spin_orbit_eV": 2.18, "dimensions_of_bonding": 3, "is_polar": true, "nearest_neighbours_Å": {"Ti–O": 1.86, "Ca–O": 2.35, "Pb–O": 2.42}, "neighbours": {"Ca1": "10 O (8 at 2.38 to 2.55 and 2 at 3.11 to 3.13 Å) [2 more O at 3.32 Å]", "Ca2": "8 O at 2.39 to 2.62 Å [1 more O at 3.06 Å]", "Ca3": "9 O at 2.35 to 3.00 Å [3 more O at 3.10 to 3.18 Å]", "Pb": "10 O at 2.42 to 2.93 Å [2 more O at 3.13 Å]", "Ti1 and Ti2": "6 O at 1.86 to 2.12 Å [TiO₆ octahedron, uneven bonds, angles 85 to 99°]", "O1": "2 Ti at 1.94 Å (151° apart) and 2 Ca at 2.38 and 2.39 Å", "O2": "2 Ti at 1.93 Å (158° apart) and 4 Ca (2 at 2.41 to 2.44 and 2 at 3.06 to 3.11 Å)", "O3": "2 Ti at 1.99 Å (154° apart), 1 Ca at 2.35 Å and 2 Pb at 2.68 and 2.87 Å", "O4": "2 Ti at 1.98 Å (167° apart), 2 Pb at 2.52 and 2.93 Å and 2 Ca at 2.52 and 3.00 Å", "O5": "2 Ti at 1.90 and 2.03 Å (161° apart), 2 Ca at 2.47 and 2.57 Å and 1 Pb at 2.82 Å", "O6": "2 Ti at 1.87 and 2.12 Å (160° apart) and 3 Ca (1 at 2.43, 1 at 2.55 and 1 at 2.74 Å)", "O7": "2 Ti at 1.86 and 2.09 Å (151° apart), 2 Ca at 2.36 and 2.62 Å and 1 Pb at 2.83 Å", "O8": "2 Ti at 1.90 and 2.03 Å (157° apart), 1 Pb at 2.42 Å and 2 Ca at 2.55 and 2.79 Å"}, "shortest_distances_of_other_pairs_Å": {"Ca–Ti": 3.21, "Pb–Ti": 3.3, "Ti–Ti": 3.75, "Ca–Pb": 3.77, "Ca–Ca": 3.78}, "lowest_mixture_of_other_formulas": [{"formula": "CaTiO3", "space_group": "Pnma", "share_of_atoms": 0.75, "formation_energy_eV_per_atom": -3.447, "structure_is_from": "the Materials Project"}, {"formula": "PbTiO3", "space_group": "P4mm", "share_of_atoms": 0.25, "formation_energy_eV_per_atom": -2.544, "structure_is_from": "the Materials Project"}], "energy_above_that_mixture_meV_per_atom": 19}, "structure": {"cell": {"a": 5.446, "b": 7.686, "c": 5.499, "beta": 89.84}, "sites": [["Ca", "1a", 0, 0, 0], ["Ca", "1a", 0.4867, 0, 0.5082], ["Ca", "1b", 0.4921, 0.5, 0.5725], ["Pb", "1b", 0.9905, 0.5, 0.0458], ["Ti", "2c", 0.4939, 0.2442, 0.035], ["Ti", "2c", 0.9861, 0.2471, 0.5302], ["O", "1a", 0.5696, 0, 0.0803], ["O", "1a", 0.9266, 0, 0.5619], ["O", "1b", 0.0611, 0.5, 0.563], ["O", "1b", 0.452, 0.5, 0.0286], ["O", "2c", 0.2095, 0.2093, 0.2703], ["O", "2c", 0.2826, 0.2084, 0.7721], ["O", "2c", 0.7024, 0.2831, 0.3492], ["O", "2c", 0.7785, 0.2672, 0.8368]], "relaxed_in": "r²SCAN", "before_relaxation": {"source": "a calculated one from the Materials Project", "space_group": "Pm", "cell": {"a": 5.478, "b": 7.789, "c": 5.53, "beta": 90.21}, "sites": [["Ca", "1a", 0, 0, 0], ["Ca", "1a", 0.4943, 0, 0.5105], ["Ca", "1b", 0.4993, 0.5, 0.5781], ["Pb", "1b", 0.9916, 0.5, 0.0574], ["Ti", "2c", 0.4964, 0.2455, 0.041], ["Ti", "2c", 0.9946, 0.2469, 0.5355], ["O", "1a", 0.5674, 0, 0.0725], ["O", "1a", 0.929, 0, 0.5554], ["O", "1b", 0.0639, 0.5, 0.5458], ["O", "1b", 0.4494, 0.5, 0.0216], ["O", "2c", 0.2062, 0.2103, 0.2583], ["O", "2c", 0.2844, 0.2102, 0.7596], ["O", "2c", 0.6996, 0.2828, 0.3437], ["O", "2c", 0.7799, 0.2686, 0.8314]]}}, "notes_on_the_results": {"notes": ["Through its 10 O, Ca1 shares faces with 1 Ca and 4 Ti, edges with 2 Ca, 2 Pb and 4 Ti, and corners with 9 Ca. Through its 8 O, Ca2 shares faces with 1 Ca and 2 Ti, edges with 4 Ca and 4 Ti, and corners with 1 Ca, 4 Pb and 2 Ti. Through its 9 O, Ca3 shares faces with 2 Pb and 2 Ti, edges with 2 Ca, 2 Pb and 6 Ti, and corners with 6 Ca. Through its 10 O, Pb shares faces with 2 Ca and 4 Ti, edges with 4 Ca and 4 Ti, and corners with 4 Ca and 4 Pb. Through its 6 O, Ti1 shares faces with 3 Ca and 1 Pb, edges with 2 Ca and 1 Pb, and corners with 1 Ca and 6 Ti (Ti–O–Ti 151 to 167°). Through its 6 O, Ti2 shares faces with 1 Ca and 1 Pb, edges with 5 Ca and 1 Pb, and corners with 6 Ti (Ti–O–Ti 151 to 161°).", "No moments survive from a start with parallel spins.", "The band gap is indirect, from the zone-boundary point k = (0.5, 0, 0.5) to Γ. The least direct gap lies at the zone-boundary point k = (0.5, 0, 0.5). Here k is in the reciprocal axes of the conventional cell."]}, "run_times": {"relaxation_and_ground_state": ["The learned potential PET-MAD, first guess at the structure, which DFT may not use (20 atoms): 17 s on 4 vCPUs (AMD EPYC).", "Our DFT code, r²SCAN single point, 3 runs (20 atoms): from 32 s (36 k-points, spin-polarised) to 44 s (36 k-points) on 4 vCPUs, summing to 1.8 min.", "Our DFT code, r²SCAN relaxation (20 atoms, 36 k-points, 6 steps): 19 s on 4 vCPUs (AMD EPYC).", "Our DFT code, r²SCAN single point with band energies, 3 runs (20 atoms, 36 k-points): from 11 s (bands at 10 k-points) to 2.1 min (bands at 100 k-points) on 4 vCPUs (AMD EPYC), summing to 4.0 min.", "Our DFT code, r²SCAN+SOC single point with band energies (20 atoms, 36 k-points, bands at 12 k-points): 77 s on 4 vCPUs (Intel Xeon 6975P-C).", "Together these used 31 vCPU-minutes."]}}